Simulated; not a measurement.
{"formula": "NiPd6In", "space_group": "P4/mmm", "property": "Bader charges", "method": {"name": "r²SCAN, with Bader's analysis of the density", "program": "our DFT code", "known_error": "In our tests on over 100 crystals, our DFT code's and VASP's mean charges of an element differed by 0.01 e in the median, and by about 0.3 e at most, in perchlorates, where our DFT code's match a calculation with all the electrons."}, "notes": ["Sites are numbered by element in the order of the structure's list, and are given only where an element's atoms differ by 0.05 e or more.", "A Bader charge is not an oxidation state: in a salt it's usually smaller, and in an alloy it also counts how the atoms share the space.", "Our own script averages the atoms' charges, and gives any maximum of the density on a bond between two like atoms of a non-metal or metalloid to those atoms.", "Electrons between the atoms, as in an electride, count as an atom's unless the density has a maximum there.", "The remaining notes are on the crystal's structure and ground state.", "r²SCAN can give a metal moments that are too large, or that the real one lacks, and can choose the wrong order."], "caution": "The crystal's structure or ground state is in some doubt; see the notes after the results.", "structure": {"cell": {"a": 3.938, "c": 7.756}, "sites": [["Ni", "1a", 0, 0, 0], ["Pd", "1c", 0.5, 0.5, 0], ["Pd", "1d", 0.5, 0.5, 0.5], ["Pd", "4i", 0, 0.5, 0.2381], ["In", "1b", 0, 0, 0.5]], "relaxed_in": "r²SCAN", "starting_structure": "a calculated one from the Alexandria database"}, "values": {"mean_charges_e": {"Ni": 0.41, "Pd": -0.21, "In": 0.85}, "charges_of_unlike_sites_e": {"Pd1": -0.12, "Pd2": -0.29, "Pd3": -0.21}, "mean_basin_volumes_Å3": {"Ni": 11.3, "Pd": 15.8, "In": 14.4}}, "ground_state": {"method": "r²SCAN", "program": "our DFT code", "energy_above_hull_meV_per_atom": 57, "magnetic_order": "ferromagnetic", "kind_of_order_is_decided_in_this_method": false}, "notes_on_the_results": {"notes": ["The remaining notes are on the crystal's structure and ground state.", "The magnetic order is undecided, since the lowest states are too close to rank with confidence.", "A distortion to a lower symmetry strains the crystal by up to 0.3% and shifts atoms by up to 0.02 Å, which is averaged out in the structure that is given."]}, "run_times": {"this_property": ["Our DFT code, r²SCAN single point with Bader charges, with its SCF unconverged (16 atoms, 400 k-points, spin-polarised): 5.3 min on 16 vCPUs (AMD EPYC).", "Our DFT code, r²SCAN single point with Bader charges (16 atoms, 400 k-points, spin-polarised): 9.9 min on 32 vCPUs (AMD EPYC).", "Together these used 6.7 vCPU-hours."]}}